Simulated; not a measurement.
{"title": "SiCl₂ leaving (*Si)(*SiH)SiCl₂, on Si(110), with one H on each top Si atom (after 1 HCl)", "sort": "desorption of a product", "process": "chemical etching, by neutral molecules or atoms in a vacuum, with no ions, light or solvent", "equation": "(*Si)(*SiH)SiCl₂ → the surface without it + SiCl₂(g)", "notation": "A star marks an atom that is bound to the rest of the solid, a dot a dangling bond, and (g) one molecule or atom in the gas.", "surface": "Si(110), with one H on each top Si atom. On the reacting Si atom, Cl took the place of H. The surface had already been through (*Si)(*SiH)₂SiCl + HCl(g) → (*Si)(*SiH)SiCl₂ + *SiH₂. Each earlier step gave the lowest such product that a search found, whatever its barrier.", "series": [{"series": "A surface atom desorbs with its end groups (the atom's end groups: Cl₂; the atom's bonds to the solid: 2; the earlier steps: 1 × HCl; what leaves with it: Cl₂)", "what_changes": "the surface and its site", "here": "Si(110), with one H on each top Si atom; site 1; (*Si)(*SiH)SiCl₂"}, {"series": "A surface atom desorbs with its end groups (the surface: Si(110), with one H on each top Si atom; the site: 1; the atom's end groups: X₂; the atom's bonds to the solid: 2; the earlier steps: 1 × HX; what leaves with it: X₂)", "what_changes": "the halogen X", "here": "Cl"}], "method": {"slab": "The slab was cut from the bulk crystal, with 5 atomic layers and an H-capped back. The lowest layer and its H are held. For this record DFT relaxed all but the 24 held atoms of the slab's 86 (Si₆₀H₂₄Cl₂), in a periodic cell of 11.53 by 10.87 Å at 90° (1.25 nm²) that is 25 Å high. The cell's sides and the held atoms' places were set beforehand, with our DFT code, another plane-wave PAW code.", "dft": "Plane-wave PAW DFT in VASP 6.6.1, with a cutoff of 500 eV, a 2×2 mesh of k-points shifted from Γ by 0.5 and 0.5 of a step, Gaussian smearing of 0.01 eV and a dipole correction. Each gas is one molecule in a box, at the same cutoff. The PAW datasets are VASP's Cl_h, H_GW and Si, whose projectors are applied in real space on slabs. Structures were converged on r²SCAN+rVV10's own forces, to 0.03 eV/Å unless a doubt says otherwise, by our optimiser, in which a learned potential only chooses the next point. Each energy is then a single point from a fresh start, with its total moment held at a whole number. Where a closed shell on a slab had orbitals that polarise easily, or a narrow gap, a start with opposed moments was tried too, and a triplet if that won, if the gap was narrow or, in r²SCAN+rVV10, if one atom had filled and empty levels close together. A molecule with a small gap was tried at other total moments. Other methods began from r²SCAN+rVV10's moments, and on a slab kept an open shell's total. The lowest state is given, and that search can miss a lower one. The values in HSE06-D3(BJ), rev-vdW-DF2 and RPBE are such single points on r²SCAN+rVV10's structures, and not those methods' own minima or saddles. RPBE has no dispersion term, so can put a state that dispersion binds, as it does a large adsorbed molecule, far too high. Short launches in RPBE start each run, seed its spins, and print the charges of r²SCAN+rVV10's orbitals, which they then hold still. Their energies and forces, of which VASP can warn, aren't used. HSE06's exact exchange is on VASP's coarser grid (PRECFOCK = Fast), which by an estimate puts about 1% of such cases off by 0.02 to 0.05 eV, or over 10% of a small value.", "search": "Paths were searched with the potential PET-MAD (PET-MAD-S 1.6, learned from r²SCAN without spin), with D3(BJ) added. From 2 choices of reacting atoms it relaxed 110 poses with the bonds half made, tried to climb from 6 of them to saddles, and drove the bonds from 10 other starts, and found 13 paths, repeats included. The choices were of these sorts: directly; with its two neighbours drawn together. 4 of the lowest paths were then tried in DFT. The record gives the lowest, preferring those without side reactions. Each saddle has a negative curvature in DFT, and was followed down on both sides. A lower path, or another reaction altogether, may exist. Beside those counts, a second search from 22 new starts, with another learned potential, offered DFT two further paths. The path that is given came from it. The lowest product was also sought by a second search, from new starts.", "clusters": "A value “on a cluster” is the slab's in HSE06-D3(BJ), plus the named method's less HSE06-D3(BJ)'s on H20Cl2Si12, which is cut from each structure around the reacting atoms, with H on its 16 cut bonds. A gas is its own cluster. Those runs are PySCF's, all-electron and scalar-relativistic (X2C), with density fitting and no counterpoise correction. The functionals are in x2c-TZVPPall with added diffuse functions, and the VV10 and rVV10 terms are evaluated on densities that were converged without them. Whatever the cluster leaves out, such as most of a molecule's binding by dispersion, stays the hybrid's. As a test of the cut, the change from r²SCAN+rVV10 to HSE06-D3(BJ) in the barrier differs by 0.13 eV between cluster and slab, or 8% of that value. In six steps of deposition, ωB97M-V's values on a cluster lay a mean 0.07 eV (6%) from its values on the whole slab in our DFT code, mostly binding more, and 0.19 eV (25%) for one adsorption.", "zero_point_terms": "They are harmonic, from the vibrations of 12 atoms at and around the reacting bonds, with all the others held. DFT's are from central differences of 0.03 Å, which soften the turning of an X–H, so that a free H₂'s or HF's reads up to about 200i cm⁻¹. "}, "known_errors": ["Against seven measured activation energies of eliminations from silanes, halodisilanes and germanes in the gas, r²SCAN+rVV10 with zero-point terms was off by 0.18 eV on average (8%), and missed our mark on the changes between like reactions (0.28 eV off, or about 100% of their mean size). On those molecules ωB97M-V (7%) and CCSD(T) (5%) met our marks. Taking SiF₂, SiCl₂, GeCl₂ or GeBr₂ out of a whole dimer on a perfect (100) terrace needed about twice the energy that their measured desorption temperatures imply (2.1 eV or 93% more, for an assumed prefactor of 10¹⁴ per second), which missed our mark, so a real face probably loses them by another route. These checks, and any counts of repeated searches, are from calculations in our DFT code, another code. The quickest 26 of 28 steps that were searched afresh in both codes had the same sort of outcome, though in one a search found only a part of the path. Their r²SCAN+rVV10 barriers and other energies differed by a mean 0.018 eV (under 2%), and by at most 0.05 eV but for two reaction energies (0.13 and 0.28 eV), whose searches probably found different products. The other 2 weren't compared.", "In a random 44 steps with a whole barrier, a harder search from another seed moved that by a mean 0.04 eV (3%), and lowered no highest saddle by over 0.05 eV, but in two it found only a barrier 0.3 or 0.5 eV (5 or 48%) higher. Of eight with a partial or stray path, it lowered one by 1.05 eV (75% of those barriers' mean). Of 11 with no barrier, it gave a saddle in one. ", "Energies are electronic ones, extrapolated to no smearing, with no zero-point, thermal or entropy terms and no spin–orbit coupling. They hold for this slab and coverage, and the slab's size wasn't varied for this case.", "A surface that earlier steps prepared may not be in its lowest form. ", "An earlier step can leave the site far uphill, by up to 4 eV on diamond and SiC and about 1 eV on H-ended (110) faces of Si and Ge. The next step can relieve that strain, which may then be half or more of its reaction energy."], "reacting_bonds": {"mechanism_searched": "The reacting Si atom and its Cl₂ are drawn away from every atom that holds them.", "site_and_mechanism": "directly", "bonds_to_break": ["Si49–Si46", "Si49–Si56"]}, "outcome": "One saddle was found on the path.", "values": [{"quantity": "barrier", "definition": "The energy of the saddle less that of the surface before the step.", "eV": {"r²SCAN+rVV10": 1.63, "HSE06-D3(BJ)": 1.84, "rev-vdW-DF2": 1.38, "RPBE": 0.91, "ωB97M-V on a cluster": 1.98}, "agreement": "The slab's 3 methods with dispersion span 0.46 eV, or 28% of r²SCAN+rVV10's value.", "zero_point_term_to_add_eV": {"r²SCAN+rVV10": -0.06}}, {"quantity": "reverse barrier", "definition": "The energy of the saddle less that of the path's end.", "eV": {"r²SCAN+rVV10": 0.61, "HSE06-D3(BJ)": 0.63, "rev-vdW-DF2": 0.63, "RPBE": 0.71, "ωB97M-V on a cluster": 0.98}, "agreement": "The slab's 3 methods with dispersion span 0.02 eV, or 3% of r²SCAN+rVV10's value.", "zero_point_term_to_add_eV": {"r²SCAN+rVV10": -0.01}}, {"quantity": "reaction energy", "definition": "The energy of the products apart less that of the surface before the step. It's negative where the step releases energy. The surface after is the lowest of 2 relaxed forms.", "eV": {"r²SCAN+rVV10": 1.46, "HSE06-D3(BJ)": 1.77, "rev-vdW-DF2": 1.18, "RPBE": 0.02, "ωB97M-V on a cluster": 1.38}, "agreement": "The slab's 3 methods with dispersion agree on the sign, and span 0.59 eV, or 40% of r²SCAN+rVV10's value.", "zero_point_term_to_add_eV": {"r²SCAN+rVV10": -0.07}}, {"quantity": "reaction energy before anything leaves", "definition": "The energy of the path's end less that of the surface before the step.", "eV": {"r²SCAN+rVV10": 1.02, "HSE06-D3(BJ)": 1.2, "rev-vdW-DF2": 0.74, "RPBE": 0.2, "ωB97M-V on a cluster": 1.0}, "agreement": "The slab's 3 methods with dispersion agree on the sign, and span 0.46 eV, or 45% of r²SCAN+rVV10's value. RPBE, without dispersion, has the same sign as r²SCAN+rVV10.", "zero_point_term_to_add_eV": {"r²SCAN+rVV10": -0.05}}, {"quantity": "desorption energy of what leaves", "definition": "The energy of the products apart less that of the path's end. It includes the surface's relaxation afterwards, and no barrier to it was searched for.", "eV": {"r²SCAN+rVV10": 0.43, "HSE06-D3(BJ)": 0.57, "rev-vdW-DF2": 0.43, "RPBE": -0.18, "ωB97M-V on a cluster": 0.38}, "agreement": "The slab's 3 methods with dispersion agree on the sign, and span 0.14 eV, or 33% of r²SCAN+rVV10's value. RPBE, without dispersion, has the opposite sign to r²SCAN+rVV10.", "zero_point_term_to_add_eV": {"r²SCAN+rVV10": -0.02}}], "rate_constants": {"about": "log₁₀ of rates in s⁻¹ over one saddle at one site, by harmonic transition-state theory. Each takes its method's energies, and r²SCAN+rVV10's quantum vibrations of the atoms that the zero-point terms cover, with those under 50 cm⁻¹ raised to that. The spread is that of the methods with dispersion. It isn't the whole error, since tunnelling, other paths, anharmonic motion and the other atoms' entropy are left out. None is given where a barrier is too low for the theory, or from a molecule that the method binds by under 3kT. They haven't been checked against measurements, and aren't rates of growth or etching.", "tables": [{"of": "From the surface before the step over the saddle.", "rates": [{"celsius": 25, "log10_per_second": {"r²SCAN+rVV10": -13.2, "HSE06-D3(BJ)": -16.7, "rev-vdW-DF2": -8.9, "RPBE": -1.0, "ωB97M-V on a cluster": -19.1}, "spread_in_decades": 10.2}, {"celsius": 250, "log10_per_second": {"r²SCAN+rVV10": -1.5, "HSE06-D3(BJ)": -3.5, "rev-vdW-DF2": 1.0, "RPBE": 5.5, "ωB97M-V on a cluster": -4.8}, "spread_in_decades": 5.8}, {"celsius": 600, "log10_per_second": {"r²SCAN+rVV10": 4.7, "HSE06-D3(BJ)": 3.5, "rev-vdW-DF2": 6.2, "RPBE": 8.9, "ωB97M-V on a cluster": 2.7}, "spread_in_decades": 3.5}]}, {"of": "Backwards from the path's end over the saddle.", "rates": [{"celsius": 25, "log10_per_second": {"r²SCAN+rVV10": 2.0, "HSE06-D3(BJ)": 1.6, "rev-vdW-DF2": 1.6, "RPBE": null, "ωB97M-V on a cluster": -4.3}, "spread_in_decades": 6.3}, {"celsius": 250, "log10_per_second": {"r²SCAN+rVV10": 6.4, "HSE06-D3(BJ)": 6.2, "rev-vdW-DF2": 6.2, "RPBE": null, "ωB97M-V on a cluster": 2.8}, "spread_in_decades": 3.6}, {"celsius": 600, "log10_per_second": {"r²SCAN+rVV10": 8.7, "HSE06-D3(BJ)": 8.6, "rev-vdW-DF2": 8.6, "RPBE": null, "ωB97M-V on a cluster": 6.6}, "spread_in_decades": 2.1}]}]}, "notes": ["A separate search over sites and conformers found no product of this equation alone that lies more than 0.05 eV below this path's."], "states": {"about": "All of these are r²SCAN+rVV10's, unless a key names another method. An atom's number is its place in the cell, and a bonded neighbour is any atom within about 1.3 times the sum of the covalent radii, which at a saddle can be a mere contact. Energies count from the surface before the step, with any arriving gas far away. An imaginary wavenumber is from DFT's curvature along a direction that the optimiser's model gave, so its size is roughly a lower limit. Stiff vibrations are the harmonic ones above 1300 cm⁻¹, of the atoms around the reacting bonds alone. A slab's gap and edges are those of the whole thin slab at its k-points, surface states and underside included, so they aren't the material's own. Those points omit Γ, so they can overstate even the slab's gap, and serve only to compare states. Where a molecule has no bound empty level, its LUMO is a state of its box. The dipole is the whole cell's, and is positive where its positive end is on top. Bader's charges are left out where their basins were doubtful, and on a slab with covalent bonds between like atoms, where their signs can mislead. Hirshfeld's are on another scale, and are usually several times smaller. ", "in_order": [{"state": "the surface before the step", "is": "a minimum", "energy_eV": 0.0, "lengths_Å": {"Si49–Si46": 2.44, "Si49–Si56": 2.36}, "stiff_vibrations_per_cm": [2158, 2195], "bonded_neighbours_Å": {"Si46": "Si39 2.36, Si37 2.36, Si28 2.42, Si49 2.44", "Si49": "Cl85 2.10, Cl84 2.10, Si56 2.36, Si46 2.44", "Si56": "H79 1.49, Si53 2.35, Si49 2.36, Si38 2.37"}, "hirshfeld_charges_e": {"Si46": 0.01, "Si49": 0.18, "Si56": 0.07}, "gap_eV": {"r²SCAN+rVV10": 2.03, "HSE06-D3(BJ)": 2.47}, "band_edges_from_the_vacuum_eV": {"r²SCAN+rVV10": {"highest_filled": -5.55, "lowest_empty": -3.52}, "HSE06-D3(BJ)": {"highest_filled": -5.81, "lowest_empty": -3.34}}, "dipole_e_Å": -0.19}, {"state": "the path's start", "is": "a minimum", "energy_eV": 0.0, "lengths_Å": {"Si49–Si46": 2.44, "Si49–Si56": 2.36}}, {"state": "the saddle", "is": "a saddle", "energy_eV": 1.63, "lengths_Å": {"Si49–Si46": 3.75, "Si49–Si56": 2.51}, "stiff_vibrations_per_cm": [1958, 2141], "bonded_neighbours_Å": {"Si46": "Si28 2.34, Si37 2.36, Si39 2.45, Si56 2.89", "Si49": "H86 1.75, Cl84 2.06, Cl85 2.06, Si56 2.51", "Si56": "H79 1.52, Si53 2.35, Si38 2.41, Si49 2.51, Si46 2.89"}, "hirshfeld_charges_e": {"Si46": -0.01, "Si49": 0.28, "Si56": 0.04}, "gap_eV": {"r²SCAN+rVV10": 1.31, "HSE06-D3(BJ)": 1.7}, "dipole_e_Å": -0.06}, {"state": "the path's end", "is": "a minimum", "energy_eV": 1.02, "lengths_Å": {"Si49–Si46": 4.29, "Si49–Si56": 3.61}, "stiff_vibrations_per_cm": [2151, 2211], "bonded_neighbours_Å": {"Si46": "Si28 2.35, Si37 2.36, Si39 2.47, Si56 2.52", "Si49": "Cl85 2.10, Cl84 2.10", "Si56": "H79 1.48, Si53 2.35, Si38 2.38, Si46 2.52"}, "hirshfeld_charges_e": {"Si46": 0.01, "Si49": 0.24, "Si56": 0.08}, "gap_eV": {"r²SCAN+rVV10": 1.85, "HSE06-D3(BJ)": 2.28}, "dipole_e_Å": -0.33, "other_bonds_since_the_reactants": "Si46–Si56 formed"}, {"state": "the surface after the step", "is": "a minimum", "stiff_vibrations_per_cm": [2147, 2191], "bonded_neighbours_Å": {"Si46": "Si28 2.35, Si37 2.36, Si39 2.47, Si56 2.53", "Si56": "H79 1.49, Si53 2.35, Si38 2.40, Si46 2.53"}, "hirshfeld_charges_e": {"Si46": 0.02, "Si56": 0.09}, "gap_eV": {"r²SCAN+rVV10": 1.86, "HSE06-D3(BJ)": 2.29}, "band_edges_from_the_vacuum_eV": {"r²SCAN+rVV10": {"highest_filled": -5.33, "lowest_empty": -3.47}, "HSE06-D3(BJ)": {"highest_filled": -5.56, "lowest_empty": -3.27}}, "dipole_e_Å": 0.0, "other_bonds_since_the_reactants": "Si46–Si56 formed"}, {"state": "the leaving gas", "is": "a molecule of SiCl₂", "bonded_neighbours_Å": {"Si49": "Cl85 2.08, Cl84 2.08"}, "hirshfeld_charges_e": {"Si49": 0.26}, "homo_lumo_gap_eV": {"r²SCAN+rVV10": 3.3, "HSE06-D3(BJ)": 4.12}}]}, "structures": {"about": "Positions in Å of the reacting groups and the atoms that hold them, with the vacuum along +z. The minima and saddles are r²SCAN+rVV10's. The slab is periodic in its plane, so two bonded atoms may be printed a cell apart.", "the path's start": "Si28 5.76 4.05 11.17; Si37 3.80 1.30 13.08; Si38 3.87 6.76 12.97; Si39 7.66 1.35 13.02; Si46 5.72 2.68 13.17; Si49 5.36 3.79 15.31; Si53 1.80 4.17 14.86; Si56 3.75 5.48 14.95; H79 3.69 6.40 16.13; Cl84 6.83 3.85 16.82; Cl85 4.12 2.60 16.53; H86 6.51 5.05 14.47", "the saddle": "Si28 5.75 4.07 11.03; Si37 3.86 1.39 12.94; Si38 3.92 6.66 12.89; Si39 7.56 1.52 13.07; Si46 5.59 2.98 13.09; Si49 5.54 4.27 16.61; Si53 2.07 4.01 14.84; Si56 4.19 4.99 14.62; H79 4.31 6.12 15.64; Cl84 5.56 5.66 18.13; Cl85 6.48 2.61 17.40; H86 6.83 4.85 15.59", "the path's end": "Si28 5.74 4.08 11.00; Si37 3.81 1.35 12.92; Si38 3.95 6.68 12.92; Si39 7.55 1.56 13.09; Si46 5.53 2.96 13.05; Si49 6.23 3.74 17.20; Si53 2.15 3.97 14.77; Si56 4.32 4.78 14.32; H79 4.95 5.27 15.57; Cl84 5.74 5.51 18.22; Cl85 8.01 3.23 18.19; H86 6.99 4.63 15.60"}, "run_times": ["search for the lowest product with the learned potential PET-MAD and D3(BJ), 2 runs (86 atoms): 88 to 197 s each on 16 vCPUs (AMD EPYC, Intel Xeon).", "relaxations with the learned potential PET-MAD and D3(BJ) (86 atoms): 115 s on 8 vCPUs (AMD EPYC).", "search for the step's paths with the learned potential PET-MAD and D3(BJ) (86 atoms): 1,414 s on 16 vCPUs (AMD EPYC).", "starts for a second search with the learned potential PET-MAD and D3(BJ) (86 atoms): 236 s on 8 vCPUs (AMD EPYC).", "searches for saddles and their ends with a learned potential, and not DFT (86 atoms): 31 s on one shared H100.", "single points on a second search's paths with the learned potential PET-MAD and D3(BJ) (86 atoms): 61 s on 4 vCPUs (AMD EPYC).", "first guesses at the step's saddles with the learned potential PET-MAD and D3(BJ) (86 atoms): 305 s on 16 vCPUs (AMD EPYC).", "relaxations with a learned potential, and not DFT (83 atoms): 8 s on one shared H100.", "checks of the proposed structures with the learned potential PET-MAD and D3(BJ) (86 atoms): 25 s on 8 vCPUs (AMD EPYC).", "single points of a molecule or a capped cluster in HSE06-D3(BJ), ωB97M-V, r²SCAN+rVV10, in a triple-zeta basis, in PySCF, 4 runs (31 to 34 atoms): 332 to 728 s each on 16 vCPUs (AMD EPYC, Intel Xeon).", "single points of a molecule or a capped cluster in HSE06-D3(BJ), ωB97M-V, r²SCAN+rVV10, in a triple-zeta basis, in PySCF (3 atoms): 20 s on 8 vCPUs (Intel Xeon)."]}